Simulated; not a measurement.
{"formula": "Ca3ZnIn12", "space_group": "P4/mmm", "property": "orbital make-up of the electronic states", "method": {"name": "r²SCAN, with Löwdin's projections of the states", "program": "our DFT code", "known_error": "In our tests on 61 crystals, our DFT code and VASP agreed within 0.05 eV on a centre and 1 point on a share nine times in ten, but another choice of orbitals often changes a share by 10 to 60% of itself, and typically moves a centre by 0.1 eV, or by 0.3 for an early metal's d and 0.7 for a metal's p."}, "notes": ["Our DFT code projects the states on free atoms' orbitals, made orthogonal by Löwdin's method, and our own script averages over energy, so counts and shares are approximate.", "A shell's centre is the mean energy of the middle 80% of its filled states, over all its element's atoms, and its marks are the means around their 10% and 90% points. Its count includes its share of the bonds, so a formally empty shell has one too.", "In our tests against measurement (in arXiv:1505.05245 and arXiv:2007.11150), r²SCAN put the d states of Zn and Cd 1.6 to 3.2 eV too high.", "Energies are from the Fermi level, and states are counted down to −17 eV. A shell may have gaps between its marks, so its centre is a mean and needn't be a level. Weight in a distant band can pull a mark far out, and the centre too.", "Densities of states are of both spins, and are converged to about 5%, except beside narrow peaks and in dips. Those at the Fermi level are averaged over about 0.1 eV, so beside a steep edge they take in its tail.", "The rest of the states lies in shells that aren't named, such as most elements' outer s, or in no orbital, as between the atoms. Most metals' empty p shells aren't projected on, so their neighbours' counts and shares take in part of that weight.", "The empty d shell of Ca is projected on for the shares, and not for the counts.", "The d shell of Ca is wide enough to take in part of the neighbours' states, so its weight at the Fermi level can be too high.", "These states are calculated without spin–orbit coupling, which would split In 5p."], "values": {"filled_shells": {"Zn 3d": {"electrons_per_atom": 10.0, "centre_eV": -7.55, "lower_mark_eV": -7.7, "upper_mark_eV": -7.4}, "In 5s": {"electrons_per_atom": 1.3, "centre_eV": -4.99, "lower_mark_eV": -8.3, "upper_mark_eV": -1.4}, "In 5p": {"electrons_per_atom": 2.1, "centre_eV": -2.96, "lower_mark_eV": -7.2, "upper_mark_eV": -0.5}}, "states_at_the_fermi_level_per_eV_per_atom": 0.38, "mean_states_per_eV_per_atom_in_ranges_from_the_fermi_level": {"−1.5 to 0 eV": 0.46, "−0.3 to 0 eV": 0.44, "0 to 0.3 eV": 0.39, "0 to 1.5 eV": 0.45}, "shares_at_the_fermi_level_percent": {"In 5p": 58, "Ca 3d": 19, "In 5s": 17, "the rest": 6}, "states_at_the_fermi_level_per_eV_per_atom_of_its_element": {"Ca 3d": 0.39, "Zn 3d": 0.008, "In 5s": 0.086, "In 5p": 0.3}}, "structure": {"cell": {"a": 4.648, "c": 18.664}, "sites": [["Ca", "1a", 0, 0, 0], ["Ca", "2g", 0, 0, 0.2567], ["Zn", "1b", 0, 0, 0.5], ["In", "1c", 0.5, 0.5, 0], ["In", "1d", 0.5, 0.5, 0.5], ["In", "2h", 0.5, 0.5, 0.2476], ["In", "4i", 0, 0.5, 0.1276], ["In", "4i", 0, 0.5, 0.3866]], "relaxed_in": "r²SCAN", "starting_structure": "a calculated one from the Alexandria database"}, "ground_state": {"method": "r²SCAN", "program": "our DFT code", "energy_above_hull_meV_per_atom": 68, "magnetic_order": "none"}, "notes_on_the_results": {"notes": ["Within 1.5 eV of the Fermi level the density of states, per eV and atom and averaged over about 0.1 eV, is highest (0.55) at +1.35 eV."]}, "run_times": {"this_property": ["Our DFT code, r²SCAN single point with density of states, 2 runs (16 atoms, 192 k-points, 784-point k-mesh for the density of states): 32 to 38 s each on 16 vCPUs (AMD EPYC).", "Of these, the runs added for the analysis of the shells (methods run: r²SCAN) used 10 vCPU-minutes.", "Of these, the runs added for the analysis of the Fermi level (methods run: r²SCAN) used 8.5 vCPU-minutes.", "A calculation may also rest on runs that weren't added for it."]}}